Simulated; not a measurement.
{"material": "W(110) on ZrO₂(110) (polar orthorhombic hafnia structure)", "family": "metal films on oxides and halides", "design": {"metal": "W(110)", "substrate": "o-ZrO2(110)"}, "interface": "W(110) on ZrO₂(110) (polar orthorhombic hafnia structure)", "metal_structure": "bcc", "model": "A clean film on a clean face, at 0 K. It is strained to a common cell with at least six of its atoms to a layer, and never to a smaller one or a multiple of that, even where the two lattices match, so it usually meets the face at many different sites. The work of adhesion is the work to part them, or twice the metal's surface energy if that is less. The contact angle follows from it by the Young–Dupré equation.", "method": "r²SCAN+rVV10 with PAW at 450 eV, in the DFT code. The learned potential PET-MAD searched for the face's reconstruction and the film's placing, and DFT relaxed the lowest that it found, with the ceramic's lower half held and the film's outer layers rigid. There is no dipole correction. Each material's crystal and surface energy, and an insulator's band edges, were calculated once beforehand, and aren't among this design's timed runs.", "check_against_measurements": {"summary": "The work of adhesion was compared with published wetting, mostly read at second hand (Harding 1970, Ogino 1973, Li 1992, Gladkikh 2015, and others). Nearly all is of liquid drops, whose works were divided by 0.78, the median ratio of the liquids' measured tensions to the calculated surface energies. On 46 pairs, changes were 0.73 J/m² off, against 0.84 for predicting none, but changes of substrate alone were no better than predicting none, and Fe, Co and Ni on silica came out about 1 J/m² too low. So the least change is supported only for a change of metal. A single contact angle, fitted to all pairs, does better, at 0.60. Pairs that reacted in the laboratory were left out, though some are allowed here, such as Ti on MgO. The angle was not scored, and the height and the barrier are unchecked. Three pairs that were found later, on Y₂O₃ and BaTiO₃, were missed by 0.4 to 0.6 J/m², and leave those figures nearly as they are. Only 16 of the listed crystals were compared, so the rest are unchecked, as are films of Sb, Bi and compounds.", "properties": {"work of adhesion": {"bar": "missed, with an error in a change of 0.73 J/m² where at most 0.45 was allowed, and 73% of signs right where 80% were needed", "least_change_taken_as_resolved": "0.8 J/m²"}}, "failed": {"a work of adhesion's change between two substrates": "an error in a change of 0.68 J/m², against a bar of 0.45 and 0.60 for predicting no change"}}, "work_of_adhesion_J_per_m2": 1.99, "work_to_part_J_per_m2": 1.99, "work_to_part_before_sides_relax_J_per_m2": 3.08, "work_to_part_by_PET_MAD_J_per_m2": 1.57, "contact_angle_degrees": 119, "metal_surface_energy_J_per_m2": 3.91, "ceramic_surface_energy_mean_of_both_faces_J_per_m2": 1.87, "first_layer_above_highest_ceramic_atom_angstrom": 1.97, "first_layer_to_nearest_ceramic_atom": {"W–O": {"least_angstrom": 1.95, "mean_angstrom": 2.56}, "W–Zr": {"least_angstrom": 2.81, "mean_angstrom": 3.1}}, "in_the_top_angstrom_of_a_cell_of_the_bare_face": "4 O and 2 Zr", "area_angstrom2": 74.3, "film_principal_strains": [-0.0143, -0.0301], "angle_as_laid_between_film_shortest_in_plane_bond_and_face_shortest_repeat_degrees": 29.9, "k_mesh": [5, 2, 1], "electron_barrier_with_HSE06_edges_eV": 1.73, "ceramic_HSE06_gap_on_its_mesh_eV": 5.52, "barrier_range_over_the_middle_atoms_eV": 0.59, "barrier_definition": "The bulk's HSE06 conduction edge, lined up on the electrostatic potential at the slab's middle atoms, less the slab's r²SCAN+rVV10 Fermi level. The range is the span of those atoms' line-ups. That span is between single sites of a thin, relaxed slab, and isn't the mean's error. In 173 test designs the innermost atoms alone moved the mean by at most about 0.25 eV.", "bulk_HSE06_and_r2SCAN_edges_seconds_on_16_CPUs": 137, "crystals": ["ZrO₂ is indexed in Pca21, with a = 5.271 Å, b = 5.061 Å, c = 5.084 Å, as DFT relaxed it. It started from the Materials Project's entry mp-556605, which PET-MAD relaxed first."], "structure_relaxed_by_PET_MAD": {"cell_angstrom": [[0.0, 5.084, 0.0], [-14.615, 0.0, 0.0], [0.0, 0.0, 29.46]], "elements": ["O", "O", "O", "O", "O", "O", "Zr", "Zr", "Zr", "Zr", "O", "O", "O", "O", "Zr", "Zr", "Zr", "Zr", "O", "O", "O", "O", "O", "O", "O", "O", "O", "O", "O", "O", "Zr", "Zr", "Zr", "Zr", "O", "O", "O", "O", "Zr", "Zr", "Zr", "Zr", "O", "O", "O", "O", "O", "O", "O", "O", "O", "O", "O", "O", "Zr", "Zr", "Zr", "Zr", "O", "O", "O", "O", "Zr", "Zr", "Zr", "Zr", "O", "O", "O", "O", "O", "O", "W", "W", "W", "W", "W", "W", "W", "W", "W", "W", "W", "W", "W", "W", "W", "W", "W", "W", "W", "W", "W", "W", "W", "W", "W", "W", "W", "W", "W", "W", "W", "W", "W", "W", "W", "W", "W", "W", "W", "W", "W", "W", "W", "W"], "positions_angstrom": [[-2.486, 1.207, 5.5], [-9.794, 1.207, 5.5], [-6.895, 3.432, 5.522], [-14.202, 3.432, 5.522], [-2.376, 3.839, 5.686], [-9.684, 3.839, 5.686], [-4.077, 0.016, 5.941], [-11.385, 0.016, 5.941], [-0.707, 5.009, 5.969], [-8.015, 5.009, 5.969], [-5.995, 0.846, 6.035], [-13.302, 0.846, 6.035], [-4.48, 3.279, 6.818], [-11.787, 3.279, 6.818], [-2.503, 2.534, 7.251], [-9.81, 2.534, 7.251], [-6.332, 2.565, 7.267], [-13.64, 2.565, 7.267], [-0.806, 1.271, 7.598], [-8.114, 1.271, 7.598], [-3.681, 0.742, 7.717], [-10.989, 0.742, 7.717], [-0.748, 3.832, 7.718], [-8.056, 3.832, 7.718], [-5.965, 1.264, 9.092], [-13.272, 1.264, 9.092], [-3.103, 3.255, 9.13], [-10.411, 3.255, 9.13], [-5.863, 3.813, 9.201], [-13.171, 3.813, 9.201], [-0.378, 0.022, 9.422], [-7.686, 0.022, 9.422], [-4.197, 5.067, 9.591], [-11.505, 5.067, 9.591], [-2.206, 0.711, 10.001], [-9.514, 0.711, 10.001], [-0.696, 3.248, 10.493], [-7.993, 3.264, 10.468], [-6.035, 2.546, 10.895], [-13.352, 2.536, 10.882], [-2.506, 2.503, 11.058], [-9.799, 2.576, 11.02], [-4.374, 1.236, 11.274], [-11.659, 1.289, 11.283], [-7.13, 0.758, 11.347], [-14.429, 0.693, 11.366], [-4.24, 3.769, 11.345], [-11.525, 3.83, 11.382], [-2.205, 1.16, 12.79], [-9.455, 1.386, 12.785], [-6.648, 3.346, 12.791], [-13.829, 3.193, 12.77], [-2.022, 3.708, 12.905], [-9.348, 3.953, 12.86], [-3.902, -0.089, 13.024], [-11.136, 0.086, 13.019], [-0.364, 4.924, 13.17], [-7.66, 5.19, 13.206], [-5.711, 0.696, 13.684], [-13.029, 0.607, 13.699], [-4.156, 3.065, 13.996], [-11.459, 3.505, 14.272], [-2.246, 2.361, 14.628], [-9.491, 2.699, 14.57], [-6.021, 2.561, 14.612], [-13.111, 2.41, 14.604], [-0.851, 0.8, 14.993], [-7.841, 1.45, 14.918], [-3.445, 0.412, 15.002], [-10.651, 1.028, 14.988], [-0.264, 3.37, 15.041], [-7.718, 4.006, 15.214], [-13.136, 5.966, 17.315], [-11.76, 3.632, 17.229], [-10.529, 6.314, 16.991], [-15.706, 5.622, 17.008], [-14.458, 3.26, 17.118], [-18.397, 5.103, 16.838], [-17.126, 2.8, 17.419], [-21.044, 4.487, 17.112], [-19.724, 7.374, 17.339], [-23.701, 4.035, 17.182], [-22.407, 6.765, 17.115], [-12.428, 7.346, 19.442], [-11.097, 5.007, 19.439], [-9.763, 2.692, 19.418], [-15.098, 6.895, 19.461], [-13.778, 4.583, 19.46], [-17.746, 6.404, 19.469], [-16.423, 4.15, 19.469], [-20.412, 5.929, 19.441], [-19.102, 3.662, 19.499], [-23.075, 5.48, 19.391], [-21.748, 3.17, 19.435], [-13.104, 5.954, 21.725], [-11.775, 3.643, 21.725], [-10.446, 6.416, 21.725], [-15.761, 5.492, 21.725], [-14.432, 3.18, 21.725], [-18.418, 5.029, 21.725], [-17.09, 2.718, 21.725], [-21.076, 4.567, 21.725], [-19.747, 7.34, 21.725], [-23.733, 4.105, 21.725], [-22.404, 6.878, 21.725], [-12.439, 7.34, 23.96], [-11.111, 5.029, 23.96], [-9.782, 2.718, 23.96], [-15.097, 6.878, 23.96], [-13.768, 4.567, 23.96], [-17.754, 6.416, 23.96], [-16.425, 4.105, 23.96], [-20.411, 5.954, 23.96], [-19.083, 3.643, 23.96], [-23.069, 5.492, 23.96], [-21.74, 3.18, 23.96]]}, "structure_relaxed_by_DFT": {"cell_angstrom": [[0.0, 5.084, 0.0], [-14.615, 0.0, 0.0], [0.0, 0.0, 29.46]], "elements": ["O", "O", "O", "O", "O", "O", "Zr", "Zr", "Zr", "Zr", "O", "O", "O", "O", "Zr", "Zr", "Zr", "Zr", "O", "O", "O", "O", "O", "O", "O", "O", "O", "O", "O", "O", "Zr", "Zr", "Zr", "Zr", "O", "O", "O", "O", "Zr", "Zr", "Zr", "Zr", "O", "O", "O", "O", "O", "O", "O", "O", "O", "O", "O", "O", "Zr", "Zr", "Zr", "Zr", "O", "O", "O", "O", "Zr", "Zr", "Zr", "Zr", "O", "O", "O", "O", "O", "O", "W", "W", "W", "W", "W", "W", "W", "W", "W", "W", "W", "W", "W", "W", "W", "W", "W", "W", "W", "W", "W", "W", "W", "W", "W", "W", "W", "W", "W", "W", "W", "W", "W", "W", "W", "W", "W", "W", "W", "W", "W", "W", "W", "W"], "positions_angstrom": [[-2.486, 1.207, 5.5], [-9.794, 1.207, 5.5], [-6.895, 3.432, 5.522], [-14.202, 3.432, 5.522], [-2.376, 3.839, 5.686], [-9.684, 3.839, 5.686], [-4.077, 0.016, 5.941], [-11.385, 0.016, 5.941], [-0.707, 5.009, 5.969], [-8.015, 5.009, 5.969], [-5.995, 0.846, 6.035], [-13.302, 0.846, 6.035], [-4.48, 3.279, 6.818], [-11.787, 3.279, 6.818], [-2.503, 2.534, 7.251], [-9.81, 2.534, 7.251], [-6.332, 2.565, 7.267], [-13.64, 2.565, 7.267], [-0.806, 1.271, 7.598], [-8.114, 1.271, 7.598], [-3.681, 0.742, 7.717], [-10.989, 0.742, 7.717], [-0.748, 3.832, 7.718], [-8.056, 3.832, 7.718], [-5.965, 1.264, 9.092], [-13.272, 1.264, 9.092], [-3.103, 3.255, 9.13], [-10.411, 3.255, 9.13], [-5.863, 3.813, 9.201], [-13.171, 3.813, 9.201], [-0.378, 0.022, 9.422], [-7.686, 0.022, 9.422], [-4.197, 5.067, 9.591], [-11.505, 5.067, 9.591], [-2.206, 0.711, 10.001], [-9.514, 0.711, 10.001], [-0.7, 3.238, 10.463], [-7.998, 3.255, 10.443], [-6.039, 2.542, 10.902], [-13.356, 2.529, 10.886], [-2.508, 2.505, 11.072], [-9.804, 2.582, 11.033], [-4.377, 1.245, 11.261], [-11.657, 1.291, 11.274], [-7.128, 0.746, 11.335], [-14.419, 0.685, 11.346], [-4.245, 3.776, 11.331], [-11.523, 3.833, 11.381], [-2.195, 1.155, 12.759], [-9.455, 1.389, 12.77], [-6.662, 3.333, 12.774], [-13.82, 3.186, 12.747], [-2.018, 3.703, 12.874], [-9.356, 3.948, 12.849], [-3.895, -0.097, 13.04], [-11.142, 0.084, 13.047], [-0.367, 4.909, 13.179], [-7.674, 5.193, 13.219], [-5.712, 0.673, 13.68], [-13.028, 0.595, 13.699], [-4.156, 3.048, 13.949], [-11.467, 3.521, 14.333], [-2.241, 2.346, 14.598], [-9.485, 2.696, 14.554], [-6.02, 2.557, 14.584], [-13.14, 2.399, 14.598], [-0.849, 0.792, 14.949], [-7.833, 1.461, 14.876], [-3.426, 0.405, 14.99], [-10.632, 1.033, 14.969], [-0.278, 3.386, 14.983], [-7.744, 4.013, 15.159], [-13.115, 5.965, 17.275], [-11.732, 3.65, 17.15], [-10.495, 6.331, 17.012], [-15.695, 5.619, 16.998], [-14.448, 3.25, 17.093], [-18.373, 5.098, 16.873], [-17.096, 2.804, 17.362], [-21.024, 4.503, 17.104], [-19.692, 7.393, 17.277], [-23.676, 4.074, 17.17], [-22.376, 6.79, 17.128], [-12.41, 7.352, 19.382], [-11.077, 5.011, 19.383], [-9.756, 2.697, 19.373], [-15.08, 6.906, 19.412], [-13.761, 4.58, 19.401], [-17.727, 6.405, 19.408], [-16.403, 4.16, 19.418], [-20.385, 5.934, 19.393], [-19.075, 3.662, 19.429], [-23.052, 5.495, 19.366], [-21.722, 3.183, 19.381], [-13.084, 5.958, 21.672], [-11.755, 3.647, 21.672], [-10.426, 6.421, 21.672], [-15.741, 5.496, 21.672], [-14.412, 3.185, 21.672], [-18.398, 5.034, 21.672], [-17.07, 2.723, 21.672], [-21.056, 4.572, 21.672], [-19.727, 7.345, 21.672], [-23.713, 4.11, 21.672], [-22.384, 6.883, 21.672], [-12.419, 7.345, 23.908], [-11.091, 5.034, 23.908], [-9.762, 2.723, 23.908], [-15.077, 6.883, 23.908], [-13.748, 4.572, 23.908], [-17.734, 6.421, 23.908], [-16.405, 4.11, 23.908], [-20.391, 5.958, 23.908], [-19.063, 3.648, 23.908], [-23.049, 5.496, 23.908], [-21.72, 3.185, 23.908]]}, "notes_on_the_results": {"warnings": ["The ceramic's highest atom, from which the height is taken, is one O that stands 0.20 Å higher than the top of the bare face. It needn't have risen alone."]}, "run_times": ["search of a film's placings with PET-MAD (116 atoms): 64 s on 16 vCPUs (Intel Xeon).", "r²SCAN+rVV10 relaxation of a slab, 5 runs (44 to 116 atoms): 33 to 627 s each on 16 vCPUs (AMD EPYC, Intel Xeon).", "r²SCAN+rVV10 levels of a slab (116 atoms): 132 s on 16 vCPUs (Intel Xeon)."]}